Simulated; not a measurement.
{"what": "the C 1s, Si 2p and O 1s XPS lines at a defect", "defect": "a dangling bond on Si, backed by three Si (a model of the Pb1 centre)", "passivant": "CH₃", "place": "0.7 Å into the Si from interface 2, Si(001) under SiO₂", "stack": "SiO₂ on Si(001)", "series": ["XPS lines: one dangling bond's passivants (at H136, a dangling bond on Si, backed by three Si (a model of the Pb1 centre)) in a stack of SiO₂ on Si(001), by the passivant", "XPS lines: CH₃ on the dangling bonds in a stack of SiO₂ on Si(001)"], "model": "The clean cell has 258 atoms and is 12.2 × 12.2 Å in the plane. It repeats 18 Å of Si and 12 Å of amorphous SiO₂, with no vacuum. In the plane the Si has r²SCAN's lattice constant (a = 5.444 Å). The film is one small, fully bonded network of about 2.3 g/cm³, which stands in for the glass. The channel's atoms with one, two and three bonds to O number 2, 6 and 2 at interface 1, and 4, 5 and 2 at interface 2. The cell is one of 48 networks that were annealed by switching bonds under a model of springs, with six H atoms on chosen sorts of site. The learned potential PET-MAD relaxed the lowest, and r²SCAN chose among eight for a low energy, a clean gap, a small field in the channel and a usual density. The cell was aged until 47 anneals and pushes with PET-MAD proposed nothing that r²SCAN put 0.01 eV lower. r²SCAN then relaxed its atoms and its period. A real interface has many local structures, and this is only one.", "method": "XPS binding energies by ΔSCF in VASP 6.6.1, with plane waves to 420 eV and PAW potentials, in the screened hybrid HSE06, the meta-GGA r²SCAN and the GGA PBEsol, each self-consistent. A binding energy is the total energy with one core electron taken from one atom, less the ground state's, with the atoms held. The valence electrons relax about the hole. The hole is spherical and has no spin, and the other core electrons are frozen, so there are no multiplets, spin–orbit splittings, satellites or widths. The structures were relaxed beforehand in our DFT code's HSE06. The runs have the one k-point (¼, ¼, ¼). The electron leaves the cell, and the hole's periodic images are removed by this study's own solution of Komsa and Pasquarello's model, with the layers' calculated optical permittivities. That leaves a lone hole at its nearest interface, with the thick layer on each side going on for ever, and with any layer of under 8.5 Å between them as it is. No layer has free carriers. The defect has the lowest form that a search found near its site, from starts that were built by rule or proposed by learned potentials. It's named as it was built, and its bonds show what it became. Only a few of the added and near atoms have a hole. Most near ones were picked for a bond to an added atom or for the largest change of their potential in our DFT code, so they aren't typical. Each charge has the spin that a search for lower electronic states found in our DFT code, and keeps it with the hole. Of the charges that stayed at the defect, those given are up to three that HSE06 has lowest as the Fermi level crosses the gap of Si, with the one at its top, and the neutral one of a bare O vacancy. None under −4 was tried, and those over +4 only for some impurities and added protons. The defect's own images are removed by that model too, with static permittivities, and its cell is lined up with the clean stack at the far atoms. The PAW files are C, H, O and Si_GW. VASP's warning from BRMIX comes once, as a charged cell's run starts from neutral atoms' densities, and is harmless there. Where mixing didn't settle, a run went on by direct minimisation, and any error from FEXCP is that first try's.", "known_errors": "Against measurements, this study's HSE06 values (r²SCAN's at metals) were off on average by 0.32 eV (28.4%) in 55 shifts of atoms at interfaces or defects (with the right sign in 50 of the 51 of 0.3 eV or more), 0.33 eV (12.1%) in 16 shifts between layers (with the right sign in 16 of the 16 of 0.3 eV or more) and 0.42 eV (42% of a typical shift of 1 eV) in 38 lines counted from another element's or from a metal's Fermi level. Our marks are 25% with nine right signs in ten for each of the first two groups, and 0.5 eV for the third. By those, the first misses. Without GeO₂'s values, whose miss led us to change Ge's PAW file, the first group was 0.29 eV (26.6%) off, and the first misses. 49 more measured values have no calculated one. A measured peak's assignment to a bonding is itself often inferred, and some were measured on another shell, as Ga's and Ge's 3d. Of the shifts in the first two groups, Si's 36 were 0.20 eV (10.8%) off; O's 12 were 0.50 eV (32.1%) off. As a test of the frozen core, HSE06's shifts between gas molecules were set against all-electron ΔSCF in PySCF: C 1s was, on average over 6 shifts, 0.09 eV (2%) off, mostly too large; Si 2p was, on average over 5 shifts, 0.26 eV (12%) too large; O 1s was, on average over 15 shifts, 0.02 eV (1%) off. In r²SCAN, a cell of twice the area moved six shifts in three clean stacks by up to 0.04 eV (4% of a shift of 1 eV), and a 4 × 4 mesh of k-points by up to 0.01. A shift between two layers includes this model's interface dipole. Its error can only be judged from the band offsets, which have the functional's own error too. In our DFT code's HSE06 its barrier for holes from Si into amorphous SiO₂, as a mean over its interfaces, is 0.74 eV (17%) under the median of 4 laboratories' measurements. Over this study's defects the size checks average 0.02, 0.03 and 0.07 eV at charges 0, ±1 and ±2 (about 9, 3 and 6% of the initial-state changes), though far-reaching forms have none. At ±3 and ±4, where few have one, the correction for the defect's images averages 0.4 eV (25%). No higher charge has one, so those are the least sure. ", "conventions": "A shift is positive where the binding energy is higher, and counts from a layer's mean line in the clean stack: Si 2p from that of the Si and O 1s from that of the amorphous SiO₂. A mean line is that of the layer's regular inner atoms, with their mean initial state and the mean screening of up to three of them. A shift's initial-state part is that of the core's Kohn–Sham level in the ground state, and its final-state part is the rest, which comes from how the hole is screened. Each binding energy is calculated as a difference from the same line in a gas, and put on an absolute scale by the measured C 1s at 290.91 eV in CH₄ (as given in Huang, J. Chem. Theory Comput., 20, 7990, 2024), Si 2p at 107.3 eV in SiH₄ (as given in Ozaki, arXiv:1607.05544, 2016) and O 1s at 539.9 eV in H₂O (as given in Huang, J. Chem. Theory Comput., 20, 7990, 2024). A shift uses no measured value. The valence edge of Si is its bulk's, at the layer's middle in the clean stack, in each functional's own bands, and a crystal's includes spin–orbit coupling. Its distance from this cell's last filled level is our DFT code's, with r²SCAN's for PBEsol. A measurement from the Fermi level is higher by that level's height over the edge. An IAO charge is an atom's charge in our DFT code's intrinsic atomic orbitals, in HSE06, without the hole. Atoms keep their numbers in the clean stack. A depth counts from the plane that divides two layers, which an interface's own atoms can lie on either side of. Both interfaces are Si(001) under SiO₂. Added atoms follow the last. A change is an atom's binding energy with the defect, less its own in the clean stack. Places in Å count from the defect's centre, with z across the layers.", "mean_lines_of_the_clean_stack": [{"line": "Si 2p", "layer": "Si", "inner_atoms": 90, "of_which_a_hole_counts_in_the_mean": 1, "shift_eV": "the zero", "Si 2p binding energy from the valence edge of Si, eV": {"HSE06": 99.15, "r²SCAN": 99.29, "PBEsol": 99.62}, "standard_deviation_of_their_initial_state_shifts_in_PBEsol_eV": 0.07, "slope_of_the_layer's_initial_state_shifts_along_z_in_PBEsol_eV_per_nm": 0.03, "part of the line that is screening by the other layers, in the continuum model, eV": 0.02}, {"line": "Si 2p", "layer": "amorphous SiO₂", "inner_atoms": 23, "of_which_a_hole_counts_in_the_mean": 3, "shift_eV": {"HSE06": 4.09, "r²SCAN": 4.21, "PBEsol": 3.82}, "Si 2p binding energy from the valence edge of Si, eV": {"HSE06": 103.24, "r²SCAN": 103.5, "PBEsol": 103.43}, "standard_deviation_of_their_initial_state_shifts_in_PBEsol_eV": 0.13, "slope_of_the_layer's_initial_state_shifts_along_z_in_PBEsol_eV_per_nm": 0.11, "part of the line that is screening by the other layers, in the continuum model, eV": -0.22}, {"line": "O 1s", "layer": "amorphous SiO₂", "inner_atoms": 42, "of_which_a_hole_counts_in_the_mean": 3, "shift_eV": "the zero", "O 1s binding energy from the valence edge of Si, eV": {"HSE06": 532.3, "r²SCAN": 532.63, "PBEsol": 532.79}, "standard_deviation_of_their_initial_state_shifts_in_PBEsol_eV": 0.1, "slope_of_the_layer's_initial_state_shifts_along_z_in_PBEsol_eV_per_nm": 0.11, "part of the line that is screening by the other layers, in the continuum model, eV": -0.22}], "the_same_atoms_in_the_clean_stack": [{"atom": "Si7", "place": "0.7 Å into the Si from interface 2", "bonds_angstrom": {"H136": 1.486, "Si17": 2.349, "Si16": 2.367, "Si8": 2.403}, "iao_charge": -0.01, "Si 2p shift, eV": {"HSE06": 0.21, "r²SCAN": 0.23, "PBEsol": 0.16}, "parts_of_PBEsol's_shift_eV": {"initial_state": -0.18, "final_state": 0.34}}, {"atom": "O215", "place": "2.9 Å into the amorphous SiO₂ from interface 2", "bonds_angstrom": {"Si143": 1.62, "Si163": 1.622}, "bond_angles_degrees": [131], "iao_charge": -0.93, "O 1s shift, eV": {"HSE06": -0.19, "r²SCAN": -0.21, "PBEsol": -0.2}, "parts_of_PBEsol's_shift_eV": {"initial_state": 0.0, "final_state": -0.2}}], "with_the_defect": [{"charge": "0", "net_spin_moment_mu_B": 0, "Fermi levels at which our DFT code's HSE06 has it lowest of the charges that stayed at the defect, in eV over the valence edge of Si where that layer comes nearest, in a gap of 1.13 eV": [0.0, 1.13], "place": "0.5 Å into the amorphous SiO₂ from interface 2", "new_bonds_angstrom": {"Si7–C259": 1.86, "C259–H260": 1.08, "C259–H261": 1.09, "C259–H262": 1.09}, "atoms_with_a_hole": [{"atom": "C259", "which": "added", "place": "0.7 Å into the amorphous SiO₂ from interface 2", "bonds_angstrom": {"H260": 1.082, "H261": 1.088, "H262": 1.088, "Si7": 1.859}, "iao_charge": -0.77, "C 1s binding energy from the valence edge of Si, eV": {"HSE06": 283.06, "r²SCAN": 283.31, "PBEsol": 283.48}}, {"atom": "Si7", "which": "bonded to the added C", "place": "0.7 Å into the Si from interface 2", "bonds_angstrom": {"C259": 1.859, "Si17": 2.332, "Si16": 2.368, "Si8": 2.4}, "iao_charge": 0.21, "Si 2p shift, eV": {"HSE06": 0.06, "r²SCAN": 0.08, "PBEsol": 0.04}, "parts_of_PBEsol's_shift_eV": {"initial_state": -0.3, "final_state": 0.34}, "change_eV": {"HSE06": -0.15, "r²SCAN": -0.15, "PBEsol": -0.12}, "parts_of_PBEsol's_change_eV": {"initial_state": -0.12, "final_state": 0.0}}, {"atom": "O215", "which": "3.2 Å from the defect's centre", "place": "3.0 Å into the amorphous SiO₂ from interface 2", "bonds_angstrom": {"Si163": 1.619, "Si143": 1.621}, "bond_angles_degrees": [132], "iao_charge": -0.93, "O 1s shift, eV": {"HSE06": -0.21, "r²SCAN": -0.22, "PBEsol": -0.21}, "parts_of_PBEsol's_shift_eV": {"initial_state": 0.04, "final_state": -0.25}, "change_eV": {"HSE06": -0.02, "r²SCAN": -0.02, "PBEsol": -0.01}, "parts_of_PBEsol's_change_eV": {"initial_state": 0.04, "final_state": -0.05}}], "near_atoms_angstrom": {"C259": [-0.08, -0.01, -0.12], "H262": [-1.07, -0.04, 0.33], "H261": [-0.03, 0.87, -0.75], "H260": [0.05, -0.89, -0.73], "Si7": [1.14, 0.07, 1.27], "O191": [1.8, 0.07, -2.47], "Si17": [0.17, 1.73, 2.59], "O204": [-2.79, -1.4, -0.5], "O215": [-0.96, -1.8, -2.45], "O205": [1.63, 2.53, -1.52], "Si16": [1.22, -1.94, 2.51], "Si143": [-2.44, -1.26, -2.07], "O240": [-2.4, 0.27, -2.56], "Si8": [3.38, 0.71, 0.7], "O209": [2.46, -2.21, -1.25], "Si160": [2.63, 1.4, -2.08], "O257": [-2.14, 2.97, 0.82], "Si4": [-0.67, 3.52, 1.29], "Si170": [2.37, -1.43, -2.66], "Si2": [-3.56, -1.64, 0.93], "O217": [0.24, 4.04, 0.01], "Si12": [-3.65, 0.41, 2.23], "Si163": [-0.28, -2.23, -3.86], "O135": [4.44, -0.44, 1.07], "O134": [3.9, 1.96, 1.57]}, "PBEsol's initial-state changes of the near atoms' lines, with no hole, eV": {"Si7 2p": -0.12, "O191 1s": 0.02, "Si17 2p": -0.17, "O204 1s": 0.01, "O215 1s": 0.04, "O205 1s": 0.04, "Si16 2p": -0.06, "Si143 2p": 0.05, "O240 1s": 0.05, "Si8 2p": -0.05, "O209 1s": 0.04, "Si160 2p": 0.02, "O257 1s": 0.0, "Si4 2p": 0.0, "Si170 2p": 0.04, "Si2 2p": 0.03, "O217 1s": 0.02, "Si12 2p": 0.05, "Si163 2p": 0.03, "O135 1s": -0.03, "O134 1s": -0.02}}], "agreement_of_the_functionals_on_the_changes": {"margin": 0.1, "all methods": {"on_each_atom's_sign": {"agree": 1, "disagree": 0, "too_close_to_tell": 1}, "on_each_pair's_order": {"agree": 1, "disagree": 0}}, "r²SCAN against HSE06": {"on_each_atom's_sign": {"agree": 1, "disagree": 0, "too_close_to_tell": 1}, "on_each_pair's_order": {"agree": 1, "disagree": 0}, "mean_difference": 0.0, "mean_absolute_difference_as_percent_of_the_mean_size": null, "mean_absolute_difference_in_changes_between_atoms_as_percent_of_their_mean_size": 0.0}, "PBEsol against HSE06": {"on_each_atom's_sign": {"agree": 1, "disagree": 0, "too_close_to_tell": 1}, "on_each_pair's_order": {"agree": 1, "disagree": 0}, "mean_difference": 0.02, "mean_absolute_difference_as_percent_of_the_mean_size": null, "mean_absolute_difference_in_changes_between_atoms_as_percent_of_their_mean_size": 15.4}}, "median minutes for one hole on 32 CPUs, with each functional starting from the last one's orbitals": {"PBEsol": 4.8, "r²SCAN": 6.1, "HSE06": 21.8}, "run_times": ["single points of the ground state in VASP, in PBEsol, then r²SCAN, then HSE06, 2 runs (258 to 261 atoms): 1,914 to 2,171 s each on 32 vCPUs (AMD EPYC, Intel Xeon).", "single points with a core hole in VASP, in PBEsol, then r²SCAN, then HSE06, 12 runs (258 to 261 atoms): 1,548 to 2,900 s each on 32 vCPUs (AMD EPYC, Intel Xeon)."]}